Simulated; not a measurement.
{"formula": "V2FeRh", "space_group": "P4/mmm", "property": "magnetic moments under pressure", "method": {"name": "r²SCAN, from cells of slightly less and more volume with the shape and atoms relaxed, at 0 K", "program": "dft", "known_error": "In our tests of r²SCAN on three strongly magnetic metals, the net moment's fall with pressure was within 12% of the measured one in two of them, but three times too small in YFe₂, and in 29 crystals whose d ln m/d ln V was 1 or more, another meta-GGA found no magnetic order in half, and typically differed by a factor of two in the rest."}, "notes": ["r²SCAN can give V, Cr or Mn moments that are too large, or that the real metal lacks, and may then make it far too soft. In one test, on ten metals in which a third or more of the atoms were of those elements and had at least 1 μB, three bulk moduli were 24 to 43% below the measured ones, and the rest within 18%.", "The remaining notes are on the crystal's structure and ground state.", "r²SCAN puts the magnetic metals Cr, Fe and Co too low in energy beside many of their compounds, so one that has been made can seem unstable, most of all where that element is among its competing phases.", "r²SCAN can give a metal moments that are too large, or that the real one lacks, and can choose the wrong order."], "values": {"log_moment_slope_with_log_volume": 2.47, "hydrostatic_bulk_modulus_GPa": 167}, "structure": {"cell": {"a": 2.926, "c": 6.171}, "sites": [["V", "2g", 0, 0, 0.2344], ["Fe", "1c", 0.5, 0.5, 0], ["Rh", "1d", 0.5, 0.5, 0.5]], "relaxed_in": "r²SCAN", "starting_structure": "a calculated one from the Alexandria database"}, "ground_state": {"method": "r²SCAN", "program": "dft", "energy_above_hull_meV_per_atom": 121, "magnetic_order": "ferrimagnetic"}, "notes_on_the_results": {"notes": ["With 2% less and more volume (steps of 0.02 in ln V), and the shape and atoms relaxed, in the same magnetic order, the pressure changes by +3.46 and −3.21 GPa, which is a bulk modulus of 167 GPa. Each 1% of volume changes a by 0.38% and c by 0.24%.", "The integral of the spin density's size, which is 1.46 μB per atom, changes by −5.19% when squeezed and by +4.69% when stretched, so d ln m/d ln V is 2.47. The net moment changes by −0.115 and +0.093 μB per formula unit."]}, "run_times": {"this_property": ["r²SCAN relaxation in a fixed cell, 7 runs (4 atoms, 4,046 k-points, spin-polarised): from 10 s (1 step) to 20 s (3 steps) on 16 vCPUs (Intel Xeon), summing to 1.9 min."]}}